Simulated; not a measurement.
{"material": "amorphous SiO₂/largely crystalline HfO₂ with an oxide layer of 75% V and 25% Sc", "family": "dipole layers between amorphous silica and largely crystalline hafnia", "design": {"dopant": "V", "codopant": "Sc", "share": 25}, "added_cations_1e14_per_cm2": {"Sc": 1.81, "V": 5.44}, "method": "Learned potentials made this structure. NEP89 quenched the two films, and PET-MAD relaxed them, and then, with every mass set to 25 u, melted the middle of the stack at 5000 K, held it at 3200 K for 4.5 ps, cooled it to 1400 K in 9 ps and then to 100 K, and relaxed it. r²SCAN at 500 eV (PAW, Γ point, dipole correction) then relaxed it for up to 12 steps, towards 0.12 eV/Å. Atoms tagged 0 stayed where the potentials put them, and those tagged 2 moved as one body. The undoped stacks' and crystalline oxides' values were calculated beforehand in the DFT code, with the same PAW files. A threshold shift is the vacuum step of a blank, which is the same stack with a layer of HfO₂, less this stack's.", "check_against_measurements": "This method missed its check: for six elements, differences between mean shifts were 0.32 V off, where 0.25 was allowed and predicting no change gives 0.44. That supports a large change's direction, and not its size. The other quantities are unchecked. Measured with Sc alone, in other stacks: −0.05 V for a whole film of its oxide, with fixed charge taken out (Adachi et al., ECS Transactions 11(4), 157, 2007). No measured shift was compared for V.", "limits": "There is no silicon channel, gate metal or fixed charge, and the layer was put at the interface by hand. The potentials have no explicit long-range electrostatics. PET-MAD's energies favour large dipoles more than r²SCAN's do, so it probably exaggerates differences between layers. The slab's free faces can set its gap. The melt's height is fixed by an assumed volume for each oxide, which the added thickness mostly repeats.", "note": "This is one small glass. Its step scatters from glass to glass by 0.6 to 1.2 V, depending on the layer, so only the mean of many is a prediction. A state's shares are as the DFT code divides it among the atoms, and another division would give other shares.", "zero_of_the_shifts": "The blank only adds HfO₂ to HfO₂, which should shift nothing, yet its vacuum step lies 0.26 ± 0.05 V from that of the stack with no layer, for an unknown cause. So the zero of these shifts is unsure by about that much, and those from the blank were mostly more negative than the measured ones. This layer's mean shift is negative from the blank and positive from the stack with no layer, so the calculation doesn't show which way it moves a threshold.", "threshold_shift_of_all_cells_V": {"mean": -0.127, "standard_error": 0.072, "cells": 121, "mean_from_the_stack_with_no_layer": 0.141}, "r2SCAN": {"vacuum_step_hafnia_less_silica_eV": -2.233, "slab_gap_eV": 1.476, "highest_filled_state_shares": {"O": 0.96, "Si": 0.04, "Hf": 0.0, "V": 0.0, "Sc": 0.0}, "lowest_empty_state_shares": {"O": 0.28, "Si": 0.0, "Hf": 0.02, "V": 0.7, "Sc": 0.0}, "threshold_shift_V": 0.538, "largest_force_left_eV_per_angstrom": 0.104, "dopants": {"Sc": {"effective_coordination_number": 3.99, "oxygen_bond_angstrom": 2.026, "share_of_its_oxygens_on_Si": 0.44, "share_of_its_oxygens_on_Hf": 0.22}, "V": {"effective_coordination_number": 3.91, "oxygen_bond_angstrom": 1.734, "share_of_its_oxygens_on_Si": 0.13, "share_of_its_oxygens_on_Hf": 0.39}}, "Si_O_Si_bridges": 44, "oxygens_on_one_Si": 8, "O_O_bonds": 0}, "structure_from_the_learned_potentials": {"cell_angstrom": [10.5, 10.5, 30.0], "elements": "O O O O O Si Si O O O O O O O Si O O Si O O O Si Si Si Si O O Si O O O Si O Si O O O O O O O Si O O O Si O Si O O Si Si O O Si O Si O O Si Si O O O Si O Si O O Si O Si O O O O Hf Hf O Hf Hf O O O O O O O O Hf O O Hf Hf O Hf O Hf Hf O O O Hf O Hf Hf O Hf O Hf O O O O Hf O Hf Hf O Hf O Hf O Hf O O O O O O O O O O O O O O O Hf Hf Hf O O O O V O O O O O O O O Sc O V O O Sc V O V O O V O V O", "tags": "00010000110000011110000101110100111110010010011010111110110100111001111021121221221111122221212221111121122211212212122211121112221211222121211211111111111111111111111111", "positions_angstrom": [[8.595, 2.858, 5.402], [7.49, 2.323, 7.712], [4.572, 2.184, 7.996], [3.32, 4.628, 14.774], [8.938, 7.068, 8.653], [7.246, 3.088, 6.303], [4.482, 1.883, 6.407], [7.182, 4.684, 6.585], [4.375, 3.436, 12.71], [2.863, 1.346, 9.509], [0.291, 10.341, 8.066], [3.583, 8.041, 5.95], [9.866, 8.601, 6.36], [5.073, 6.066, 6.514], [10.054, 2.414, 6.004], [8.678, 3.601, 9.737], [2.891, 5.58, 12.294], [3.868, 2.68, 9.366], [1.189, 3.64, 11.842], [5.875, 2.416, 5.723], [7.478, 7.368, 6.552], [3.532, 6.531, 6.554], [8.811, 2.454, 8.634], [4.865, 10.151, 11.376], [6.568, 6.095, 7.088], [1.328, 5.727, 10.166], [3.271, 9.749, 11.034], [0.116, 2.782, 15.772], [2.935, 6.519, 8.074], [3.439, 4.247, 9.708], [10.207, 0.818, 5.666], [3.209, 9.513, 6.537], [9.426, 3.813, 16.154], [9.84, 10.169, 12.024], [9.243, 3.698, 12.359], [1.316, 3.175, 16.806], [8.943, 1.126, 9.516], [2.65, 5.409, 5.74], [6.499, 6.269, 8.709], [5.135, 2.582, 10.317], [4.184, 0.282, 6.162], [2.167, 3.931, 6.281], [5.183, 5.908, 13.26], [8.343, 9.506, 8.179], [10.048, 2.59, 7.614], [7.729, 6.689, 9.727], [5.898, 7.571, 15.291], [9.527, 10.202, 9.076], [6.893, 3.238, 11.888], [0.786, 3.398, 5.578], [3.92, 4.86, 13.301], [0.05, 2.788, 12.636], [10.102, 9.624, 10.486], [5.133, 10.332, 9.739], [1.395, 5.28, 11.777], [2.064, 4.099, 7.916], [3.488, 10.3, 9.46], [10.32, 1.234, 12.203], [1.741, 9.798, 5.942], [8.142, 4.005, 11.223], [8.673, 8.107, 7.384], [3.147, 9.31, 8.14], [7.91, 5.592, 10.916], [2.505, 1.195, 18.43], [7.292, 8.673, 12.03], [3.262, 2.797, 5.876], [2.335, 5.307, 8.986], [7.48, 8.048, 10.551], [5.705, 8.999, 12.13], [5.427, 2.556, 11.88], [8.205, 10.005, 12.202], [0.245, 10.005, 6.476], [3.898, 2.703, 24.532], [4.992, 2.77, 20.882], [5.196, 0.981, 12.248], [1.456, 2.702, 24.592], [9.021, 0.912, 20.449], [2.605, 4.452, 24.166], [9.105, 7.951, 22.578], [7.721, 4.492, 16.669], [0.017, 6.201, 23.068], [9.146, 9.707, 24.528], [9.874, 7.229, 18.579], [2.489, 6.202, 20.721], [0.418, 6.159, 12.718], [4.978, 9.714, 20.973], [2.348, 4.512, 18.755], [9.145, 2.706, 24.53], [6.704, 2.704, 24.585], [2.604, 0.951, 24.166], [6.385, 0.954, 22.767], [7.642, 0.787, 18.776], [7.851, 4.453, 24.159], [3.681, 4.448, 20.448], [1.456, 9.7, 24.591], [0.019, 2.703, 23.062], [9.108, 0.96, 22.574], [1.071, 2.695, 18.996], [3.539, 0.899, 20.386], [7.666, 9.755, 20.845], [10.019, 1.292, 16.123], [3.39, 9.298, 17.108], [2.604, 7.95, 24.168], [5.117, 0.932, 19.023], [1.032, 6.039, 19.337], [5.267, 6.204, 23.058], [6.381, 4.454, 22.768], [7.852, 7.953, 24.16], [9.361, 7.176, 15.837], [6.27, 2.724, 19.237], [3.857, 0.954, 22.58], [5.061, 7.978, 19.091], [6.705, 6.204, 24.583], [3.898, 9.706, 24.537], [8.934, 8.056, 20.507], [3.856, 7.958, 22.581], [3.528, 8.022, 20.461], [7.854, 0.954, 24.157], [1.133, 0.953, 22.776], [0.02, 9.701, 23.061], [10.278, 6.263, 20.931], [8.897, 4.388, 20.466], [2.455, 2.668, 20.524], [5.267, 2.703, 23.059], [5.077, 4.509, 18.938], [2.172, 0.709, 15.715], [10.307, 4.407, 19.005], [1.131, 4.454, 22.78], [1.458, 6.201, 24.598], [3.9, 6.204, 24.534], [10.167, 9.665, 20.847], [6.706, 9.704, 24.586], [5.023, 6.145, 20.923], [2.536, 9.704, 20.432], [9.102, 4.459, 22.575], [3.854, 4.458, 22.578], [9.146, 6.203, 24.539], [10.29, 2.652, 20.882], [1.133, 7.948, 22.779], [6.258, 9.724, 19.426], [5.266, 9.704, 23.062], [6.301, 6.27, 19.282], [1.534, 7.663, 15.672], [6.383, 7.955, 22.769], [7.193, 5.224, 14.928], [2.062, 7.608, 18.589], [5.735, 1.747, 15.923], [7.408, 6.408, 17.365], [7.475, 0.824, 16.253], [6.028, 2.325, 14.486], [3.619, 6.346, 16.854], [0.013, 9.196, 13.119], [0.456, 2.844, 14.213], [7.673, 7.579, 13.185], [6.542, 2.957, 17.146], [0.142, 7.536, 14.062], [9.035, 9.421, 17.165], [6.48, 6.617, 14.165], [4.907, 0.25, 15.894], [7.744, 2.64, 20.62], [3.153, 4.229, 16.628], [8.819, 0.612, 17.201], [4.113, 2.425, 16.624], [8.75, 7.616, 17.308], [7.567, 8.201, 18.912], [10.02, 1.342, 18.663], [2.683, 7.736, 16.909], [7.584, 4.431, 18.855], [3.274, 0.639, 16.82], [7.766, 6.232, 20.637]]}, "structure_after_r2SCAN": {"cell_angstrom": [10.5, 10.5, 30.0], "elements": "O O O O O Si Si O O O O O O O Si O O Si O O O Si Si Si Si O O Si O O O Si O Si O O O O O O O Si O O O Si O Si O O Si Si O O Si O Si O O Si Si O O O Si O Si O O Si O Si O O O O Hf Hf O Hf Hf O O O O O O O O Hf O O Hf Hf O Hf O Hf Hf O O O Hf O Hf Hf O Hf O Hf O O O O Hf O Hf Hf O Hf O Hf O Hf O O O O O O O O O O O O O O O Hf Hf Hf O O O O V O O O O O O O O Sc O V O O Sc V O V O O V O V O", "tags": "00010000110000011110000101110100111110010010011010111110110100111001111021121221221111122221212221111121122211212212122211121112221211222121211211111111111111111111111111", "positions_angstrom": [[8.595, 2.858, 5.402], [7.49, 2.323, 7.712], [4.572, 2.184, 7.996], [3.124, 4.548, 14.672], [8.938, 7.068, 8.653], [7.246, 3.088, 6.303], [4.482, 1.883, 6.407], [7.182, 4.684, 6.585], [4.612, 3.603, 12.774], [2.831, 1.357, 9.473], [0.291, 10.341, 8.066], [3.583, 8.041, 5.95], [9.866, 8.601, 6.36], [5.073, 6.066, 6.514], [10.054, 2.414, 6.004], [8.757, 3.634, 9.704], [2.911, 5.551, 12.187], [3.837, 2.693, 9.346], [1.214, 3.598, 11.657], [5.875, 2.416, 5.723], [7.478, 7.368, 6.552], [3.532, 6.531, 6.554], [8.811, 2.454, 8.634], [4.836, 10.212, 11.36], [6.568, 6.095, 7.088], [1.292, 5.756, 10.116], [3.254, 9.786, 11.019], [0.266, 2.736, 15.554], [2.935, 6.519, 8.074], [3.42, 4.261, 9.715], [10.207, 0.818, 5.666], [3.209, 9.513, 6.537], [9.676, 3.9, 15.856], [9.862, 10.114, 11.99], [9.305, 3.669, 12.329], [1.47, 2.968, 16.622], [8.942, 1.126, 9.522], [2.65, 5.409, 5.74], [6.499, 6.269, 8.709], [5.08, 2.624, 10.327], [4.184, 0.282, 6.162], [2.167, 3.931, 6.281], [4.927, 6.176, 13.563], [8.343, 9.506, 8.179], [10.048, 2.59, 7.614], [7.731, 6.689, 9.717], [6.23, 7.647, 15.488], [9.527, 10.202, 9.076], [6.98, 3.171, 11.767], [0.786, 3.398, 5.578], [3.883, 4.929, 13.306], [0.116, 2.733, 12.491], [10.083, 9.562, 10.459], [5.115, 10.387, 9.732], [1.409, 5.235, 11.682], [2.064, 4.099, 7.916], [3.472, 10.32, 9.439], [10.334, 1.184, 12.098], [1.741, 9.798, 5.942], [8.211, 4.01, 11.184], [8.673, 8.107, 7.384], [3.147, 9.31, 8.14], [7.942, 5.595, 10.907], [2.718, 1.017, 18.188], [7.255, 8.672, 11.998], [3.262, 2.797, 5.876], [2.335, 5.307, 8.986], [7.44, 8.052, 10.524], [5.692, 9.073, 12.114], [5.474, 2.602, 11.859], [8.239, 9.941, 12.235], [0.245, 10.005, 6.476], [4.085, 2.514, 24.236], [5.194, 2.574, 20.582], [5.135, 1.046, 12.242], [1.643, 2.513, 24.297], [9.22, 0.729, 20.163], [2.792, 4.262, 23.871], [9.293, 7.762, 22.282], [7.894, 4.312, 16.383], [0.204, 6.012, 22.772], [9.333, 9.517, 24.232], [10.157, 7.098, 18.303], [2.684, 6.01, 20.479], [0.453, 6.083, 12.665], [5.172, 9.53, 20.67], [2.555, 4.343, 18.495], [9.333, 2.516, 24.235], [6.891, 2.514, 24.29], [2.792, 0.762, 23.87], [6.572, 0.765, 22.471], [7.854, 0.604, 18.517], [8.039, 4.264, 23.864], [3.879, 4.253, 20.166], [1.643, 9.51, 24.295], [0.206, 2.514, 22.766], [9.295, 0.77, 22.279], [1.255, 2.496, 18.741], [3.742, 0.714, 20.086], [7.842, 9.552, 20.558], [9.982, 1.318, 15.832], [3.762, 9.185, 16.948], [2.792, 7.761, 23.872], [5.326, 0.736, 18.708], [1.252, 5.872, 19.078], [5.454, 6.014, 22.762], [6.568, 4.265, 22.473], [8.039, 7.763, 23.864], [9.612, 7.118, 15.57], [6.487, 2.517, 18.947], [4.045, 0.765, 22.285], [5.311, 7.774, 18.827], [6.892, 6.015, 24.288], [4.085, 9.517, 24.242], [9.137, 7.893, 20.202], [4.044, 7.768, 22.285], [3.73, 7.842, 20.175], [8.042, 0.765, 23.862], [1.32, 0.763, 22.481], [0.208, 9.512, 22.766], [10.466, 6.086, 20.644], [9.09, 4.216, 20.17], [2.656, 2.492, 20.268], [5.454, 2.514, 22.763], [5.273, 4.307, 18.62], [2.269, 0.486, 15.548], [10.522, 4.239, 18.754], [1.318, 4.265, 22.485], [1.645, 6.012, 24.303], [4.088, 6.014, 24.239], [10.364, 9.485, 20.554], [6.893, 9.515, 24.29], [5.228, 5.929, 20.626], [2.732, 9.519, 20.178], [9.29, 4.27, 22.28], [4.041, 4.268, 22.282], [9.333, 6.013, 24.244], [10.485, 2.458, 20.598], [1.32, 7.758, 22.483], [6.454, 9.536, 19.115], [5.454, 9.515, 22.767], [6.468, 6.048, 18.966], [1.926, 7.532, 15.521], [6.57, 7.765, 22.473], [7.11, 5.156, 14.8], [2.376, 7.424, 18.366], [5.979, 1.506, 15.626], [7.762, 6.197, 17.168], [7.527, 0.42, 16.05], [6.397, 2.211, 14.273], [3.995, 6.169, 16.684], [0.11, 9.164, 13.059], [0.671, 2.753, 14.018], [7.537, 7.519, 13.119], [6.82, 2.693, 16.875], [0.468, 7.512, 13.957], [9.434, 9.316, 16.897], [6.451, 6.672, 14.242], [4.946, 0.166, 15.37], [7.945, 2.452, 20.346], [3.362, 4.041, 16.485], [8.962, 0.438, 16.939], [4.348, 2.251, 16.402], [9.009, 7.497, 17.066], [7.851, 8.138, 18.522], [10.212, 1.167, 18.378], [3.09, 7.588, 16.729], [7.776, 4.208, 18.573], [3.473, 0.488, 16.545], [7.958, 6.084, 20.279]]}, "run_times": ["melt and quench of 2 cells with the learned potential PET-MAD, 64 runs (170 atoms): 3,135 to 6,532 s each on 4 vCPUs (AMD EPYC).", "r²SCAN relaxation, 127 runs (170 atoms): 95 to 1,466 s each on 16 vCPUs (AMD EPYC, Intel Xeon).", "HSE06 single point, 4 runs (170 atoms): 606 to 835 s each on 16 vCPUs (AMD EPYC)."]}